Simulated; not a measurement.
{"formula": "BaGa2Sn2", "space_group": "I4/mmm", "property": "Mössbauer parameters", "of": {"nucleus": "119Sn"}, "method": {"name": "r²SCAN", "program": "dft", "known_error": "In our tests its isomer shifts missed 27 measured ones by 0.12 mm/s on average, and its splittings were typically a quarter off, and too large for tin(II)."}, "notes": ["The parameters are for atoms at rest. Velocities are for the γ ray of 23.87 keV. The splitting has the sign of eQVzz, for the excited level's tabulated quadrupole moment Q of −132 mb (Stone, IAEA, INDC(NDS)-0833, 2021).", "The isomer shift is against CaSnO₃ or SnO₂, from the density at the nucleus by a straight line that is fitted to the measured shifts of 27 sites. How well it ranks similar crystals hasn't been tested.", "Spin–orbit coupling is left out, which can move the gradients at and beside Sn. In our tests it moved some heavy elements' by next to nothing, and Bi's in Bi₂Se₃ by over half.", "The remaining notes are on the crystal's structure and ground state.", "r²SCAN puts grey tin, the reference for Sn, about 0.1 eV per atom too far below white tin, the metal (against the real difference in Mehl et al., arXiv:2010.07168). So a metal's formation energy can be about 0.1 eV too high for each Sn atom, as our fit to measured intermetallics also finds, with a wide scatter. That changes its energy above the hull only where elemental Sn is a competing phase."], "structure": {"cell": {"a": 5.116, "c": 10.574}, "sites": [["Ba", "2a", 0, 0, 0], ["Ga", "4d", 0, 0.5, 0.25], ["Sn", "4e", 0, 0, 0.3625]], "relaxed_in": "r²SCAN", "starting_structure": "a calculated one from the Alexandria database"}, "values": {"sites": {"Sn": {"isomer_shift_mm_per_s": 1.98, "quadrupole_splitting_mm_per_s": -0.33, "Vzz_1e21_V_per_m2": 3.95, "asymmetry": 0, "Vzz_axis": "along c (towards a neighbouring Sn)"}}}, "ground_state": {"method": "r²SCAN", "program": "dft", "energy_above_hull_meV_per_atom": 52, "magnetic_order": "none"}, "notes_on_the_results": {"notes": ["By Löwdin's projections, Sn's valence shell holds 1.27 s and 2.65 p electrons, of which the p orbital along the axis of Vzz holds 0.86 electrons, and the two across it 0.90 each on average. These counts move charge from anions to cations, so they compare only between sites with like neighbours, and to about 0.03 electron. In our tests an imbalance of under 0.2 electron followed the gradient poorly. In a few test crystals an s electron was worth about +3.6 mm/s of shift, and a p electron −0.4.", "The remaining notes are on the crystal's structure and ground state.", "Another structure of this formula, one from Alexandria in space group I4/mmm too but with its atoms arranged differently, lies 18 meV per atom below the crystal."]}, "run_times": {"this_property": ["r²SCAN single point with electric field gradients (5 atoms, 3,200 k-points): 9 s on 16 vCPUs (Intel Xeon).", "r²SCAN single point with electric field gradients (5 atoms, 1,600 k-points): 50 s on 4 vCPUs (Intel Xeon).", "r²SCAN single point (5 atoms, 600 k-points): 34 s on 4 vCPUs (Intel Xeon).", "Together these used 8.0 vCPU-minutes."]}}